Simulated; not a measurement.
{"material": "amorphous Zr₀.₇Ti₀.₃O₁.₄₅N₀.₃₆ on 4H-SiC", "family": "amorphous insulators on GaN and silicon carbide", "design": {"channel": "4H-SiC", "host": "Zr", "guest": "Ti", "share": 0.3, "nitrogen": 0.2}, "what": "one cell of amorphous Zr₀.₇Ti₀.₃O₁.₄₅N₀.₃₆", "formula": "Ti11Zr26N14O53", "method": "Quenched from the melt with the learned potential PET-MAD, which also gave the vibrations, and relaxed with its cell in r²SCAN (our DFT code). The gap with vibrations is from one snapshot, so its difference from the gap at rest is noisy. A gap is at Γ. It passes over one filled level for every 20 anions, and up to as many empty ones that are spread over fewer than ten atoms. The optical permittivity is from r²SCAN in VASP.", "check_against_measurements": {"summary": "Barriers for holes were compared with 18 photoemission values from three groups, mostly of simple oxides on GaN. A change of insulator within one group's values was 0.63 eV off, against 1.03 eV for predicting no change, but among the metal oxides alone it was hardly better than predicting no change. Barriers for electrons failed the same check (1.6 eV off, no better than no change), and oxynitrides, the interface's own dipole and the other properties are unchecked.", "properties": {"barrier for holes": {"bar": "missed, with an error in a change of 0.63 eV, where 0.5 was allowed and predicting no change gives 1.03", "least_change_taken_as_resolved": "0.65 eV"}}, "failed": {"barrier for electrons": "an error in a change of 1.63 eV, against a bar of 0.50 and 1.60 for predicting no change"}}, "known_limit": "Against 12 measured cases on GaN and SiC, ten of this method's conduction edges were within about 0.8 eV, as often high as low. MgO's was about 3 eV too low, and that of an oxide of Al and Ti 1.5 eV too high. So a change in the barrier for electrons between insulators was no better than predicting none.", "caveats": ["By our own rule, a cell is partly crystallised if its cations' strongest Bragg peak is over half a perfect crystal's. Glassy ones have 0.15 to 0.4 of it, and some lie between.", "The hybrid's gaps of these glasses can miss those of real films by about 2 eV either way. Silica's is 9.9 eV against a measured 8.9 (Afanas'ev and Stesmans, 2000), and MgO's barriers on GaN are 2.3 eV for holes and 0.1 for electrons, against a measured 1.2 and 2.8 (Supardan and colleagues, 2019)."], "quench_ps": 13.8, "partly_crystallised": false, "density_g_cm3": 4.95, "optical_permittivity_zz": 5.405, "gap_ev": {"r2scan": 2.963, "hse06": 3.908, "dielectric_dependent_pbe0": 4.126, "dielectric_dependent_pbe0_with_vibrations": 3.872}, "cations": {"Ti": {"anions_around": 5.364, "median_bond_angstrom": 1.947}, "Zr": {"anions_around": 6.538, "median_bond_angstrom": 2.153}}, "largest_force_left_ev_angstrom": 0.029, "structure_from_learned_potential": {"lattice_angstrom": [[10.984, 0.0, 0.0], [0.0, 10.984, 0.0], [0.0, 0.0, 10.984]], "sites_fractional": [["O", 0.5563, 0.9987, 0.9629], ["Ti", 0.2832, 0.9393, 0.1441], ["Zr", 0.8156, 0.93, 0.826], ["O", 0.3461, 0.5987, 0.3054], ["Ti", 0.5292, 0.5582, 0.5555], ["O", 0.9015, 0.3689, 0.8123], ["O", 0.1614, 0.8493, 0.5909], ["Ti", 0.4864, 0.1218, 0.0806], ["O", 0.1733, 0.2293, 0.0928], ["O", 0.4977, 0.8141, 0.7837], ["Zr", 0.2316, 0.4067, 0.035], ["O", 0.4643, 0.7086, 0.4899], ["N", 0.1813, 0.0108, 0.7941], ["O", 0.688, 0.281, 0.9083], ["Zr", 0.325, 0.6038, 0.8668], ["Zr", 0.978, 0.0318, 0.3866], ["O", 0.5637, 0.7687, 0.1768], ["O", 0.3113, 0.3681, 0.2357], ["Zr", 0.7084, 0.2054, 0.2559], ["O", 0.3673, 0.2883, 0.6727], ["O", 0.9315, 0.9421, 0.2325], ["Zr", 0.0197, 0.2934, 0.5104], ["O", 0.374, 0.848, 0.0396], ["O", 0.1403, 0.1668, 0.6176], ["N", 0.832, 0.0126, 0.0004], ["O", 0.852, 0.2514, 0.1222], ["O", 0.5241, 0.5199, 0.1617], ["O", 0.8298, 0.1263, 0.7633], ["O", 0.4139, 0.5566, 0.6968], ["O", 0.9625, 0.9358, 0.7122], ["Zr", 0.2725, 0.4372, 0.6214], ["Zr", 0.5789, 0.4277, 0.995], ["Zr", 0.8544, 0.2062, 0.9455], ["O", 0.6965, 0.9415, 0.6817], ["O", 0.1639, 0.0403, 0.3958], ["N", 0.2014, 0.4564, 0.8385], ["O", 0.4927, 0.6225, 0.9517], ["Zr", 0.8031, 0.49, 0.46], ["O", 0.9396, 0.1069, 0.5573], ["Zr", 0.6672, 0.9076, 0.0829], ["O", 0.6579, 0.4942, 0.8325], ["O", 0.0059, 0.7513, 0.1224], ["N", 0.0225, 0.2127, 0.3175], ["N", 0.3589, 0.0799, 0.2144], ["O", 0.2924, 0.8125, 0.2549], ["Zr", 0.1695, 0.5015, 0.3336], ["Ti", 0.3151, 0.7277, 0.4185], ["O", 0.6241, 0.2187, 0.6356], ["Zr", 0.4834, 0.4038, 0.3086], ["Zr", 0.873, 0.6722, 0.0048], ["Ti", 0.9755, 0.9182, 0.0706], ["O", 0.793, 0.1059, 0.3865], ["Zr", 0.6756, 0.6284, 0.2204], ["Zr", 0.1071, 0.8309, 0.78], ["N", 0.4314, 0.4226, 0.4926], ["Zr", 0.4837, 0.0508, 0.3598], ["O", 0.4065, 0.3881, 0.967], ["O", 0.0837, 0.4162, 0.6359], ["Zr", 0.5309, 0.861, 0.6], ["Zr", 0.6152, 0.6761, 0.816], ["N", 0.3441, 0.0902, 0.9772], ["N", 0.7344, 0.777, 0.9114], ["O", 0.6127, 0.5415, 0.3835], ["N", 0.2652, 0.5874, 0.0471], ["Zr", 0.0462, 0.6951, 0.531], ["Ti", 0.9353, 0.7622, 0.2837], ["O", 0.3636, 0.1488, 0.4727], ["O", 0.1999, 0.343, 0.4398], ["Ti", 0.177, 0.1095, 0.9639], ["O", 0.9825, 0.5541, 0.9348], ["O", 0.379, 0.9088, 0.4638], ["Zr", 0.7448, 0.0916, 0.5771], ["Ti", 0.0408, 0.4904, 0.7912], ["O", 0.7893, 0.7759, 0.1561], ["Ti", 0.9513, 0.3546, 0.2442], ["Zr", 0.3928, 0.6799, 0.1377], ["Zr", 0.3823, 0.9431, 0.8613], ["O", 0.7763, 0.3789, 0.2972], ["O", 0.8429, 0.3289, 0.5667], ["N", 0.9849, 0.4408, 0.3909], ["O", 0.6097, 0.9856, 0.4829], ["Ti", 0.0331, 0.0967, 0.7281], ["O", 0.5626, 0.276, 0.1246], ["N", 0.5562, 0.2371, 0.3729], ["Zr", 0.2571, 0.0171, 0.5747], ["N", 0.6047, 0.0438, 0.1979], ["N", 0.1306, 0.982, 0.0687], ["O", 0.2715, 0.779, 0.8405], ["O", 0.0808, 0.4397, 0.1717], ["Ti", 0.4738, 0.2618, 0.5519], ["O", 0.9695, 0.8261, 0.9124], ["O", 0.8937, 0.6063, 0.5656], ["O", 0.9553, 0.8435, 0.4378], ["O", 0.0341, 0.1806, 0.8803], ["Zr", 0.7379, 0.3539, 0.7329], ["O", 0.4114, 0.9959, 0.6805], ["O", 0.0709, 0.6716, 0.3366], ["Zr", 0.2143, 0.2034, 0.2903], ["O", 0.664, 0.466, 0.5977], ["O", 0.7434, 0.5465, 0.07], ["O", 0.8266, 0.6391, 0.3305], ["O", 0.0708, 0.6542, 0.7231], ["O", 0.6298, 0.6967, 0.6333], ["N", 0.2201, 0.6064, 0.5029]]}, "structure_after_r2scan": {"lattice_angstrom": [[11.083, -0.131, 0.104], [-0.131, 10.87, 0.09], [0.104, 0.09, 10.983]], "sites_fractional": [["O", 0.5576, 0.0012, 0.9622], ["Ti", 0.2823, 0.9368, 0.1421], ["Zr", 0.8142, 0.9345, 0.8228], ["O", 0.3504, 0.5954, 0.3063], ["Ti", 0.5328, 0.5589, 0.5554], ["O", 0.8987, 0.37, 0.8105], ["O", 0.1556, 0.8519, 0.5947], ["Ti", 0.4874, 0.122, 0.0772], ["O", 0.1752, 0.2262, 0.0932], ["O", 0.4955, 0.8119, 0.7835], ["Zr", 0.2346, 0.4057, 0.0349], ["O", 0.4691, 0.7089, 0.4887], ["N", 0.1834, 0.0158, 0.789], ["O", 0.6885, 0.2805, 0.913], ["Zr", 0.3258, 0.6092, 0.8639], ["Zr", 0.9763, 0.0298, 0.3898], ["O", 0.5644, 0.769, 0.1773], ["O", 0.3137, 0.3654, 0.2366], ["Zr", 0.7089, 0.2061, 0.2538], ["O", 0.3592, 0.2783, 0.674], ["O", 0.9409, 0.9408, 0.2328], ["Zr", 0.0169, 0.2947, 0.5127], ["O", 0.3752, 0.8483, 0.0384], ["O", 0.1391, 0.168, 0.611], ["N", 0.8327, 0.0133, 0.0008], ["O", 0.8549, 0.2529, 0.1223], ["O", 0.5254, 0.5205, 0.1637], ["O", 0.8267, 0.1302, 0.7661], ["O", 0.4126, 0.5548, 0.6965], ["O", 0.9652, 0.9403, 0.7151], ["Zr", 0.274, 0.4306, 0.6254], ["Zr", 0.5783, 0.4287, 0.9969], ["Zr", 0.8553, 0.2096, 0.9449], ["O", 0.6992, 0.944, 0.6771], ["O", 0.1617, 0.0374, 0.3965], ["N", 0.2023, 0.4576, 0.8393], ["O", 0.4919, 0.622, 0.9524], ["Zr", 0.8011, 0.4878, 0.4601], ["O", 0.9368, 0.1072, 0.5572], ["Zr", 0.667, 0.9105, 0.0817], ["O", 0.6559, 0.4945, 0.8321], ["O", 0.0039, 0.7483, 0.12], ["N", 0.0249, 0.2124, 0.3194], ["N", 0.3594, 0.0783, 0.2121], ["O", 0.2937, 0.8094, 0.2546], ["Zr", 0.1716, 0.5028, 0.333], ["Ti", 0.3218, 0.7274, 0.4178], ["O", 0.6178, 0.2186, 0.6419], ["Zr", 0.4807, 0.4026, 0.3109], ["Zr", 0.8721, 0.6716, 0.0037], ["Ti", 0.9739, 0.918, 0.0688], ["O", 0.7942, 0.1046, 0.3822], ["Zr", 0.6761, 0.6303, 0.2209], ["Zr", 0.1052, 0.8319, 0.7819], ["N", 0.4316, 0.4196, 0.4967], ["Zr", 0.4801, 0.0492, 0.3581], ["O", 0.4066, 0.3848, 0.9702], ["O", 0.0843, 0.4148, 0.6391], ["Zr", 0.532, 0.862, 0.5992], ["Zr", 0.6157, 0.6779, 0.816], ["N", 0.3462, 0.0932, 0.9724], ["N", 0.7327, 0.7784, 0.9114], ["O", 0.6132, 0.5411, 0.3854], ["N", 0.2675, 0.589, 0.0461], ["Zr", 0.0459, 0.6954, 0.5308], ["Ti", 0.9385, 0.7605, 0.2837], ["O", 0.3605, 0.1499, 0.4681], ["O", 0.1982, 0.3451, 0.4397], ["Ti", 0.1797, 0.1114, 0.9628], ["O", 0.9807, 0.5516, 0.9371], ["O", 0.3767, 0.9069, 0.4651], ["Zr", 0.7428, 0.1012, 0.5723], ["Ti", 0.0412, 0.4902, 0.7935], ["O", 0.7906, 0.7796, 0.1531], ["Ti", 0.9539, 0.3528, 0.246], ["Zr", 0.3962, 0.6786, 0.1361], ["Zr", 0.3852, 0.9459, 0.8582], ["O", 0.78, 0.3784, 0.2988], ["O", 0.8355, 0.3201, 0.5656], ["N", 0.9846, 0.4409, 0.3916], ["O", 0.6059, 0.9924, 0.4826], ["Ti", 0.0378, 0.0995, 0.73], ["O", 0.5643, 0.276, 0.1256], ["N", 0.5579, 0.237, 0.3757], ["Zr", 0.2559, 0.0188, 0.5765], ["N", 0.6023, 0.0442, 0.1972], ["N", 0.1329, 0.9762, 0.0624], ["O", 0.2686, 0.7834, 0.8407], ["O", 0.087, 0.4372, 0.1744], ["Ti", 0.4724, 0.2586, 0.5542], ["O", 0.9642, 0.8274, 0.9116], ["O", 0.8941, 0.6012, 0.5662], ["O", 0.9533, 0.8397, 0.4399], ["O", 0.0372, 0.1822, 0.8814], ["Zr", 0.7344, 0.352, 0.7354], ["O", 0.4124, 0.9971, 0.6775], ["O", 0.0695, 0.6711, 0.3361], ["Zr", 0.2139, 0.2014, 0.2928], ["O", 0.6636, 0.4657, 0.5994], ["O", 0.7402, 0.5467, 0.0701], ["O", 0.8256, 0.6382, 0.3294], ["O", 0.0674, 0.6545, 0.7244], ["O", 0.6297, 0.6976, 0.6323], ["N", 0.2201, 0.6107, 0.5015]]}, "run_times": ["r²SCAN and HSE06 on the channel's crystal in our DFT code (8 atoms): 8 s on 16 vCPUs (Intel Xeon).", "melt, quench and vibrations of the glass with PET-MAD, 6 runs (104 atoms): 1,707 to 2,319 s each on 4 vCPUs (AMD EPYC).", "r²SCAN relaxation of the glass in our DFT code, 6 runs (104 atoms): 176 to 435 s each on 16 vCPUs (AMD EPYC, Intel Xeon).", "levels of the glass in our DFT code, once with HSE06 and twice with dielectric-dependent PBE0, 6 runs (104 atoms): 239 to 404 s each on 16 vCPUs (AMD EPYC, Intel Xeon).", "melt and quench of the insulator on the channel with PET-MAD, 10 runs (272 atoms): 849 to 2,613 s each on 16 vCPUs (AMD EPYC, Intel Xeon).", "r²SCAN relaxation of the stack in our DFT code, 10 runs (368 atoms): 229 to 447 s each on 16 vCPUs (Intel Xeon)."]}